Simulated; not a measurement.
{"formula": "IrCu2Al4", "space_group": "Cmmm", "property": "relaxed structure and formation energy", "method": {"name": "r²SCAN", "program": "dft", "known_error": "On alloys and other crystals with few anions or none in our tests, it missed measured formation enthalpies by 0.05 eV per atom and volumes by 1.5% on average. Its competing phases and elements may have used one too. Put on one zero, their energies agreed within 0.13 meV per atom in nine of ten, but about one magnetic run in fifty ended in another state."}, "notes": ["A learned potential took the relaxation's first steps, and DFT finished it. No distortion of lower symmetry was looked for, except any that an order of spins or orbitals brings, so the crystal may be unstable against one.", "The values with spin–orbit coupling rest on a further run, with no atom moved. All the others leave it out.", "The hull is built from a list of measured and predicted phases of these elements, in the same method. Most of those were relaxed by a learned potential and then loosely by DFT, which in a few left the potential's cell as it was.", "In our tests the cohesive energies of 22 transition metals missed by 0.4 eV per atom on average, and a compound carries its elements' errors in proportion.", "The states at the Fermi level are averaged over about 0.1 eV.", "A label such as Al1 counts that element's sites, in the structure's order.", "The formation energy is relative to fcc Ir, fcc Cu and fcc Al.", "Our list of phases has no other structure of this formula, so none was compared."], "values": {"formation_energy_eV_per_atom": -0.528, "energy_above_hull_meV_per_atom": 0, "cohesive_energy_eV_per_atom": 4.71, "band_gap_eV": 0.0, "states_at_fermi_level_per_eV_per_atom": 0.23, "unenhanced_sommerfeld_coefficient_mJ_per_K2_per_mol_of_atoms": 0.55, "density_g_per_cm3": 7.07, "volume_Å3_per_atom": 14.33, "magnetic_order": "none", "formation_energy_with_spin_orbit_eV_per_atom": -0.523, "band_gap_with_spin_orbit_eV": 0.0, "states_at_fermi_level_with_spin_orbit_per_eV_per_atom": 0.23, "dimensions_of_bonding": 3, "is_polar": false, "nearest_neighbours_Å": {"Cu–Al": 2.52, "Ir–Al": 2.53}, "neighbours": {"Ir": "8 Al (4 at 2.53 and 4 at 2.63 Å) and 4 Cu at 2.80 Å [distorted cuboctahedron]", "Cu": "8 Al (2 at 2.52, 4 at 2.54 and 2 at 2.55 Å) and 2 Ir at 2.80 Å", "Al1": "2 Ir at 2.53 Å, 4 Cu at 2.54 Å and 6 Al (4 at 2.87 and 2 at 3.05 Å)", "Al2": "4 Cu (2 at 2.52 and 2 at 2.55 Å), 2 Ir at 2.63 Å and 5 Al (1 at 2.75 and 4 at 2.87 Å)"}, "shortest_distances_of_other_pairs_Å": {"Cu–Cu": 3.05}, "lowest_mixture_of_other_formulas": [{"formula": "IrCu3Al6", "space_group": "P3m1", "share_of_atoms": 0.403, "formation_energy_eV_per_atom": -0.445, "structure_is_by_analogy": true}, {"formula": "Ir2Al5", "space_group": "P6_3/mmc", "share_of_atoms": 0.359, "formation_energy_eV_per_atom": -0.814, "structure_is_by_analogy": true}, {"formula": "Cu9Al4", "space_group": "P-43m", "share_of_atoms": 0.238, "formation_energy_eV_per_atom": -0.23, "structure_is_from": "the Materials Project"}], "energy_above_that_mixture_meV_per_atom": -2}, "structure": {"cell": {"a": 6.091, "b": 8.085, "c": 4.073}, "sites": [["Ir", "2a", 0, 0, 0], ["Cu", "4j", 0, 0.2382, 0.5], ["Al", "4e", 0.25, 0.25, 0], ["Al", "4h", 0.2742, 0, 0.5]], "relaxed_in": "r²SCAN", "before_relaxation": {"source": "a calculated one from the Alexandria database", "space_group": "Cmmm", "cell": {"a": 6.125, "b": 8.16, "c": 4.116}, "sites": [["Ir", "2a", 0, 0, 0], ["Cu", "4j", 0, 0.2382, 0.5], ["Al", "4e", 0.25, 0.25, 0], ["Al", "4h", 0.2751, 0, 0.5]]}}, "notes_on_the_results": {"notes": ["The relaxed crystal is itself among the listed phases, one from Alexandria.", "No lower state came from starting with parallel or opposed spins."]}, "run_times": {"relaxation_and_ground_state": ["The learned potential PET-MAD, first guess at the structure, which DFT may not use (7 atoms): 12 s on 4 vCPUs (Intel Xeon).", "r²SCAN single point, 10 runs: from 8 s (7 atoms, 288 k-points, spin-polarised, light settings) to 31 s (14 atoms, 144 k-points, spin-polarised, light settings) on 4 vCPUs (AMD EPYC), summing to 2.9 min.", "r²SCAN single point, 2 runs (14 atoms, 180 k-points, spin-polarised, light settings): 13 s each on 16 vCPUs (AMD EPYC).", "r²SCAN relaxation (7 atoms, 360 k-points, 6 steps): 18 s on 4 vCPUs (AMD EPYC).", "r²SCAN relaxation (7 atoms, 864 k-points, 5 steps): 10 s on 16 vCPUs (AMD EPYC).", "r²SCAN single point with band energies (7 atoms, 480 k-points, bands at 346 k-points): 10 s on 16 vCPUs (AMD EPYC).", "r²SCAN single point with density of states (7 atoms, 216 k-points, 1,728-point k-mesh for the density of states): 16 s on 4 vCPUs (AMD EPYC).", "r²SCAN+SOC single point with density of states (7 atoms, 216 k-points, 1,728-point k-mesh for the density of states): 17 s on 16 vCPUs (AMD EPYC).", "Together these used 31 vCPU-minutes."]}}